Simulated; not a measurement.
{"material": "Rh(001) on LiTaO₃(11−20) (lithium niobate structure)", "family": "metal films on oxides and halides", "design": {"metal": "Rh(001)", "substrate": "LiTaO3(11-20)"}, "interface": "Rh(001) on LiTaO₃(11−20) (lithium niobate structure)", "metal_structure": "fcc", "model": "A clean film on a clean face, at 0 K. It is strained to a common cell with at least six of its atoms to a layer, and never to a smaller one or a multiple of that, even where the two lattices match, so it usually meets the face at many different sites. The work of adhesion is the work to part them, or twice the metal's surface energy if that is less. The contact angle follows from it by the Young–Dupré equation.", "method": "r²SCAN+rVV10 with PAW, in the DFT code. The learned potential PET-MAD searched for the face's reconstruction and the film's placing, and DFT relaxed the lowest that it found, with the ceramic's lower half held and the film's outer layers rigid. There is no dipole correction. The search had left different reconstructions on the slab's top and its underside, and the film was laid on each. The first is the top's, and the second is the underside's, copied to the top. The work is counted from the more stable interface, which is the first, to the lower of the two bare slabs and of the two free films. The structures, the distances and the work before the sides relax are that interface's. The ceramic's surface energy is that of a slab with the lower of those two reconstructions on both sides, by r²SCAN+rVV10, with its own PAW datasets and a smooth cutoff centred on 540 eV. Each material's crystal, the ceramic's surface energy and the metal's were calculated once beforehand, and aren't among this design's timed runs. The crystals are from the DFT code, and a surface energy whose method isn't given above is from the DFT code.", "check_against_measurements": {"summary": "The work of adhesion was compared with published wetting, mostly read at second hand (Harding 1970, Ogino 1973, Li 1992, Gladkikh 2015, and others). Nearly all is of liquid drops, whose works were divided by 0.78, the median ratio of the liquids' measured tensions to the calculated surface energies. On 46 pairs, changes were 0.73 J/m² off, against 0.84 for predicting none, but changes of substrate alone were no better than predicting none, and Fe, Co and Ni on silica came out about 1 J/m² too low. So the least change is supported only for a change of metal. A single contact angle, fitted to all pairs, does better, at 0.60. Pairs that reacted in the laboratory were left out, though some are allowed here, such as Ti on MgO. The angle was not scored, and the height and the barrier are unchecked. Three pairs that were found later, on Y₂O₃ and BaTiO₃, were missed by 0.4 to 0.6 J/m², and leave those figures nearly as they are. Only 16 of the listed crystals were compared, so the rest are unchecked, as are films of Sb, Bi and compounds.", "properties": {"work of adhesion": {"bar": "missed, with an error in a change of 0.73 J/m² where at most 0.45 was allowed, and 73% of signs right where 80% were needed", "least_change_taken_as_resolved": "0.8 J/m²"}}, "failed": {"a work of adhesion's change between two substrates": "an error in a change of 0.68 J/m², against a bar of 0.45 and 0.60 for predicting no change"}}, "warnings": ["There is no Hubbard U, and no spin unless the metal is a magnet, so electrons that pass to the oxide's cations are poorly described."], "caution": "Some of these results are doubtful; see the notes after them.", "work_of_adhesion_J_per_m2": 1.47, "work_to_part_J_per_m2": 1.47, "work_to_part_before_sides_relax_J_per_m2": 2.89, "work_to_part_by_PET_MAD_J_per_m2": null, "given_back_as_sides_relax_J_per_m2": null, "contact_angle_degrees": 122, "metal_surface_energy_J_per_m2": 3.08, "ceramic_surface_energy_mean_of_both_faces_J_per_m2": 1.48, "first_layer_above_highest_ceramic_atom_angstrom": 1.52, "first_layer_to_nearest_ceramic_atom": {"Rh–O": {"least_angstrom": 1.98, "mean_angstrom": 2.33, "film_atoms": 11, "film_atoms_near_the_least": 8, "near_means_within_angstrom": 0.35}, "Rh–Li": {"least_angstrom": 2.79, "mean_angstrom": 3.22, "film_atoms": 11, "film_atoms_near_the_least": 4, "near_means_within_angstrom": 0.35}, "Rh–Ta": {"least_angstrom": 2.59, "mean_angstrom": 3.12, "film_atoms": 11, "film_atoms_near_the_least": 6, "near_means_within_angstrom": 0.35}}, "in_the_top_angstrom_of_a_cell_of_the_bare_face": "3 O, 2 Li and 1 Ta, for the reconstruction under the film", "area_angstrom2": 81.3, "film_principal_strains": [0.05, -0.019], "angle_as_laid_between_film_shortest_in_plane_bond_and_face_shortest_repeat_degrees": 14.9, "k_mesh": [3, 3, 1], "electron_barrier_with_HSE06_edges_eV": 1.92, "ceramic_HSE06_gap_on_its_mesh_eV": 5.5, "barrier_range_over_the_middle_atoms_eV": 0.72, "barrier_definition": "The bulk's HSE06 conduction edge, lined up on the electrostatic potential at the slab's middle atoms, less the slab's r²SCAN+rVV10 Fermi level. The range is the span of those atoms' line-ups. That span is between single sites of a thin, relaxed slab, and isn't the mean's error. In 173 test designs the innermost atoms alone moved the mean by at most about 0.25 eV.", "crystals": ["LiTaO₃ is indexed in R3c, with a = 5.116 Å, c = 13.763 Å, as DFT relaxed it. It started from the Crystallography Open Database's entry 2101846, which PET-MAD relaxed first."], "structure_relaxed_by_PET_MAD": {"cell_angstrom": [[-6.998, 5.435, 0.0], [-7.961, -5.435, 0.0], [0.0, 0.0, 28.683]], "elements": ["O", "O", "O", "O", "O", "O", "Li", "Li", "Li", "Li", "Ta", "Ta", "Ta", "Ta", "O", "O", "O", "O", "O", "O", "O", "O", "O", "O", "O", "O", "Li", "Li", "Li", "Li", "Ta", "Ta", "Ta", "Ta", "O", "O", "O", "O", "O", "O", "O", "O", "O", "O", "O", "O", "Li", "Li", "Li", "Li", "Ta", "Ta", "Ta", "Ta", "O", "O", "O", "O", "O", "O", "O", "O", "O", "O", "O", "O", "Li", "Li", "Li", "Li", "Ta", "Ta", "Ta", "Ta", "O", "O", "O", "O", "O", "O", "Rh", "Rh", "Rh", "Rh", "Rh", "Rh", "Rh", "Rh", "Rh", "Rh", "Rh", "Rh", "Rh", "Rh", "Rh", "Rh", "Rh", "Rh", "Rh", "Rh", "Rh", "Rh", "Rh", "Rh", "Rh", "Rh", "Rh", "Rh", "Rh", "Rh", "Rh", "Rh", "Rh", "Rh", "Rh", "Rh", "Rh", "Rh", "Rh", "Rh", "Rh", "Rh", "Rh", "Rh"], "positions_angstrom": [[-5.466, 0.146, 5.868], [-12.945, 0.146, 5.868], [-8.052, -0.55, 6.548], [-7.571, 4.885, 6.548], [-7.205, 2.365, 6.185], [-7.687, -3.07, 6.185], [-6.702, -1.518, 5.5], [-6.221, 3.917, 5.5], [-11.514, -0.266, 7.16], [-4.035, -0.266, 7.16], [-8.926, -2.094, 7.436], [-8.445, 3.341, 7.436], [-6.665, 0.72, 7.097], [-7.146, -4.715, 7.097], [-10.702, -1.953, 7.128], [-3.223, -1.953, 7.128], [-13.277, -0.723, 8.332], [-5.798, -0.723, 8.332], [-8.872, -3.904, 8.319], [-8.391, 1.531, 8.319], [-8.604, -1.261, 9.078], [-8.123, 4.174, 9.078], [-5.748, 1.802, 8.541], [-6.229, -3.633, 8.541], [-3.409, 0.478, 9.152], [-10.888, 0.478, 9.152], [-4.297, 3.025, 8.436], [-4.778, -2.41, 8.436], [-7.641, -2.754, 9.97], [-7.16, 2.681, 9.97], [-5.335, 0.293, 9.916], [-12.814, 0.293, 9.916], [-1.669, 0.529, 9.919], [-9.148, 0.529, 9.919], [-7.137, 0.518, 10.551], [-7.619, -4.917, 10.551], [-9.756, -3.256, 10.812], [-9.275, 2.178, 10.812], [-12.437, -1.328, 10.856], [-4.911, -1.315, 10.853], [-4.673, 1.413, 11.48], [-12.16, 1.402, 11.495], [-9.514, -0.498, 11.527], [-2.013, -0.516, 11.519], [-6.874, 3.186, 11.871], [-7.373, -2.229, 11.833], [-7.569, 0.016, 12.443], [-7.15, 5.453, 12.441], [-11.085, 0.012, 12.505], [-3.665, -0.078, 12.365], [-9.321, -2.312, 12.478], [-8.802, 3.103, 12.517], [-5.044, 3.015, 12.399], [-5.539, -2.396, 12.37], [-11.146, -2.075, 13.074], [-3.649, -2.203, 13.058], [-13.335, -0.516, 13.358], [-5.803, -0.548, 13.349], [-8.966, -3.9, 13.455], [-8.442, 1.48, 13.441], [-8.68, -1.18, 14.024], [-8.205, 4.28, 14.057], [-5.395, 2.204, 14.211], [-5.988, -3.124, 14.155], [-3.385, 0.415, 14.178], [-10.926, 0.513, 14.542], [-11.621, -2.296, 14.988], [-10.739, 2.811, 14.934], [-7.836, -2.668, 14.952], [-7.282, 2.81, 15.054], [-5.188, 0.31, 14.886], [-12.862, 0.482, 14.841], [-1.698, 0.471, 15.167], [-9.019, 0.358, 15.206], [-7.039, 0.412, 15.611], [-7.705, -4.577, 15.58], [-10.122, -3.149, 15.651], [-9.085, 2.226, 15.707], [-12.726, -1.019, 16.048], [-4.623, -1.251, 15.952], [-12.405, 0.385, 17.616], [-9.754, -0.589, 17.528], [-7.236, -1.591, 17.675], [-11.637, 2.867, 17.608], [-16.099, -1.03, 17.576], [-13.398, -2.111, 17.615], [-10.632, -3.088, 17.583], [-14.983, 1.335, 17.592], [-8.957, 1.926, 17.661], [-14.256, -4.554, 17.548], [-18.594, -0.07, 17.376], [-13.305, 2.094, 19.442], [-10.732, 1.142, 19.404], [-8.116, 0.147, 19.442], [-5.456, -0.84, 19.448], [-16.925, 0.619, 19.401], [-14.261, -0.379, 19.451], [-11.547, -1.398, 19.432], [-8.928, -2.371, 19.435], [-17.777, -1.823, 19.456], [-15.097, -2.835, 19.421], [-12.514, -3.831, 19.362], [-12.469, 0.374, 21.289], [-9.837, -0.614, 21.289], [-7.204, -1.602, 21.289], [-11.57, 2.844, 21.289], [-16.0, -1.108, 21.289], [-13.368, -2.096, 21.289], [-10.735, -3.085, 21.289], [-15.101, 1.362, 21.289], [-8.938, 1.856, 21.289], [-14.266, -4.567, 21.289], [-18.632, -0.12, 21.289], [-13.336, 2.103, 23.183], [-10.703, 1.115, 23.183], [-8.071, 0.127, 23.183], [-5.439, -0.861, 23.183], [-16.866, 0.621, 23.183], [-14.234, -0.367, 23.183], [-11.602, -1.355, 23.183], [-8.97, -2.344, 23.183], [-17.765, -1.85, 23.183], [-15.133, -2.838, 23.183], [-12.501, -3.826, 23.183]]}, "structure_relaxed_by_DFT": {"cell_angstrom": [[-6.998, 5.435, 0.0], [-7.961, -5.435, 0.0], [0.0, 0.0, 28.683]], "elements": ["O", "O", "O", "O", "O", "O", "Li", "Li", "Li", "Li", "Ta", "Ta", "Ta", "Ta", "O", "O", "O", "O", "O", "O", "O", "O", "O", "O", "O", "O", "Li", "Li", "Li", "Li", "Ta", "Ta", "Ta", "Ta", "O", "O", "O", "O", "O", "O", "O", "O", "O", "O", "O", "O", "Li", "Li", "Li", "Li", "Ta", "Ta", "Ta", "Ta", "O", "O", "O", "O", "O", "O", "O", "O", "O", "O", "O", "O", "Li", "Li", "Li", "Li", "Ta", "Ta", "Ta", "Ta", "O", "O", "O", "O", "O", "O", "Rh", "Rh", "Rh", "Rh", "Rh", "Rh", "Rh", "Rh", "Rh", "Rh", "Rh", "Rh", "Rh", "Rh", "Rh", "Rh", "Rh", "Rh", "Rh", "Rh", "Rh", "Rh", "Rh", "Rh", "Rh", "Rh", "Rh", "Rh", "Rh", "Rh", "Rh", "Rh", "Rh", "Rh", "Rh", "Rh", "Rh", "Rh", "Rh", "Rh", "Rh", "Rh", "Rh", "Rh"], "positions_angstrom": [[-5.466, 0.146, 5.868], [-12.945, 0.146, 5.868], [-8.052, -0.55, 6.548], [-7.571, 4.885, 6.548], [-7.205, 2.365, 6.185], [-7.687, -3.07, 6.185], [-6.702, -1.518, 5.5], [-6.221, 3.917, 5.5], [-11.514, -0.266, 7.16], [-4.035, -0.266, 7.16], [-8.926, -2.094, 7.436], [-8.445, 3.341, 7.436], [-6.665, 0.72, 7.097], [-7.146, -4.715, 7.097], [-10.702, -1.953, 7.128], [-3.223, -1.953, 7.128], [-13.277, -0.723, 8.332], [-5.798, -0.723, 8.332], [-8.872, -3.904, 8.319], [-8.391, 1.531, 8.319], [-8.604, -1.261, 9.078], [-8.123, 4.174, 9.078], [-5.748, 1.802, 8.541], [-6.229, -3.633, 8.541], [-3.409, 0.478, 9.152], [-10.888, 0.478, 9.152], [-4.297, 3.025, 8.436], [-4.778, -2.41, 8.436], [-7.641, -2.754, 9.97], [-7.16, 2.681, 9.97], [-5.335, 0.293, 9.916], [-12.814, 0.293, 9.916], [-1.669, 0.529, 9.919], [-9.148, 0.529, 9.919], [-7.137, 0.518, 10.551], [-7.619, -4.917, 10.551], [-9.756, -3.256, 10.812], [-9.275, 2.178, 10.812], [-12.429, -1.339, 10.827], [-4.905, -1.326, 10.824], [-4.672, 1.403, 11.47], [-12.163, 1.398, 11.484], [-9.51, -0.493, 11.52], [-2.011, -0.507, 11.513], [-6.875, 3.198, 11.839], [-7.374, -2.221, 11.811], [-7.574, -0.0, 12.457], [-7.15, 5.45, 12.454], [-11.096, 0.002, 12.488], [-3.656, -0.065, 12.383], [-9.32, -2.322, 12.477], [-8.8, 3.102, 12.513], [-5.052, 3.017, 12.386], [-5.544, -2.388, 12.354], [-11.146, -2.078, 13.056], [-3.646, -2.192, 13.037], [-13.331, -0.534, 13.329], [-5.8, -0.556, 13.325], [-8.939, -3.904, 13.429], [-8.405, 1.49, 13.417], [-8.664, -1.177, 14.004], [-8.192, 4.279, 14.039], [-5.4, 2.188, 14.169], [-5.973, -3.131, 14.126], [-3.382, 0.428, 14.199], [-10.92, 0.505, 14.476], [-11.613, -2.355, 14.949], [-10.806, 2.766, 14.887], [-7.9, -2.706, 14.915], [-7.306, 2.742, 14.988], [-5.198, 0.299, 14.869], [-12.864, 0.474, 14.81], [-1.691, 0.442, 15.189], [-9.058, 0.342, 15.19], [-7.055, 0.434, 15.571], [-7.692, -4.588, 15.537], [-10.049, -3.15, 15.604], [-9.139, 2.214, 15.651], [-12.699, -1.039, 16.003], [-4.617, -1.258, 15.928], [-12.4, 0.393, 17.54], [-9.773, -0.582, 17.505], [-7.232, -1.593, 17.598], [-11.622, 2.862, 17.55], [-16.081, -1.039, 17.539], [-13.388, -2.133, 17.545], [-10.629, -3.087, 17.524], [-15.015, 1.346, 17.535], [-8.971, 1.927, 17.601], [-14.29, -4.524, 17.488], [-18.571, -0.077, 17.354], [-13.309, 2.101, 19.376], [-10.726, 1.143, 19.357], [-8.098, 0.149, 19.38], [-5.456, -0.83, 19.38], [-16.92, 0.625, 19.361], [-14.251, -0.372, 19.383], [-11.55, -1.391, 19.368], [-8.917, -2.37, 19.374], [-17.776, -1.82, 19.4], [-15.098, -2.835, 19.363], [-12.492, -3.826, 19.324], [-12.466, 0.378, 21.23], [-9.833, -0.611, 21.23], [-7.201, -1.599, 21.23], [-11.567, 2.848, 21.23], [-15.996, -1.105, 21.23], [-13.364, -2.093, 21.23], [-10.732, -3.081, 21.23], [-15.098, 1.366, 21.23], [-8.935, 1.86, 21.23], [-14.263, -4.563, 21.23], [-18.629, -0.116, 21.23], [-13.332, 2.107, 23.124], [-10.7, 1.119, 23.124], [-8.068, 0.13, 23.124], [-5.436, -0.858, 23.124], [-16.863, 0.625, 23.124], [-14.231, -0.364, 23.124], [-11.599, -1.352, 23.124], [-8.966, -2.34, 23.124], [-17.762, -1.846, 23.124], [-15.13, -2.834, 23.124], [-12.498, -3.822, 23.124]]}, "notes_on_the_results": {"warnings": ["The film lies on a reconstruction that, when bare, is 0.24 J/m² above the other. The work to part assumes that the face has time to rebuild as it's bared, and would be 1.71 J/m² if it hadn't. A film that is laid cold may stay on the lower reconstruction, where it takes 1.21 J/m² to part.", "The face's reconstructions come from short searches, so the film or the bare face may prefer yet another."], "why_null": "work_to_part_by_PET_MAD_J_per_m2 and given_back_as_sides_relax_J_per_m2 weren't calculated for the slabs that give the work to part."}, "run_times": ["search of a film's placings with PET-MAD (124 atoms): 185 s on 16 vCPUs (AMD EPYC).", "r²SCAN+rVV10 relaxation of a slab, 6 runs (44 to 124 atoms): 23 to 804 s each on 16 vCPUs (AMD EPYC, Intel Xeon).", "r²SCAN+rVV10 single point of a bare slab, 2 runs (80 atoms): 33 to 55 s each on 16 vCPUs (AMD EPYC, Intel Xeon).", "r²SCAN+rVV10 single point of a bare film in the DFT code, 2 runs (44 atoms): 32 to 34 s each on 16 vCPUs (AMD EPYC).", "r²SCAN+rVV10 single point of a joined cell, 2 runs (124 atoms): 92 to 181 s each on 16 vCPUs (Intel Xeon).", "r²SCAN+rVV10 single point of a crystal (10 atoms): 14 s on 16 vCPUs (Intel Xeon).", "HSE06 single point of a crystal (10 atoms): 11 s on 16 vCPUs (AMD EPYC).", "search of a film's placings with PET-MAD (124 atoms): 308 s on 16 vCPUs (AMD EPYC).", "r²SCAN+rVV10 relaxation of a joined cell, 2 runs (124 atoms): 514 to 3,116 s each on 16 vCPUs (Intel Xeon).", "r²SCAN+rVV10 relaxation of a bare slab, 2 runs (80 atoms): 227 to 1,260 s each on 16 vCPUs (Intel Xeon).", "r²SCAN+rVV10 relaxation of a bare film in the DFT code, 2 runs (44 atoms): 108 to 201 s each on 16 vCPUs (Intel Xeon)."]}